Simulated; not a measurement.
{"material": "Al0.75Sc0.25N with Zn on 4.17% of the cation sites and Hf on 4.17% of the cation sites, stress-free", "wanted": "its permittivity, stiffness and piezoelectric constants", "series": ["Wurtzites with 2 Zn on cation sites and 2 Hf on cation sites, in a cell of 48 formula units, stress-free: the host changes", "Al0.75Sc0.25N with 2 X on cation sites and 2 Hf on cation sites, in a cell of 48 formula units, stress-free: the element X changes", "Al0.75Sc0.25N with 2 Zn on cation sites and 2 X on cation sites, in a cell of 48 formula units, stress-free: the element X changes", "Al0.75Sc0.25N with n Zn on cation sites and n Hf on cation sites, in a cell of 48 formula units, stress-free: the number n changes"], "method": "Plane-wave PAW DFT in our DFT code, at 0 K, in a neutral periodic cell of 48 formula units, Al32Sc12Hf2Zn2N48, with a smooth cutoff centred at 570 eV (510 in HSE06). Structures were searched with the learned potential PET-MAD, and relaxed on the forces of r²SCAN+rVV10. The cations are in one fixed quasi-random arrangement. The cell's a and c are relaxed, and it keeps its hexagonal shape. Values in r²SCAN, PBEsol, LDA and HSE06 are each relaxed again in that functional, on its own lattice. Gaps are between the last filled and the first empty level on four k-points that include Γ, after a search for lower electronic states. Optical permittivities and Born charges are by perturbation theory, on k-points that our DFT code refines. The ions' harmonic response, the stiffness and the Berry phases are by finite differences on the k-point (¼, ¼, ¼), and in HSE06 on those four points.", "definitions": "Permittivities are relative and at fixed strain, stiffnesses are at fixed field, and piezoelectric constants are the proper ones. All are those of one domain, with no part from moving walls, hopping defects or a change of phase. Axis 3 is c, from a cation to the anion that it bonds along c, and the tensors are averaged about it. d33f = e33/C33 and e31f = e31 − e33·C13/C33 are a clamped film's, kt² = e33²/(e33² + ε₀·ε33·C33), and the sound speed is the longitudinal one at open circuit. The effective polar frequency is that at which one vibration with all the Born charges' strength would give the ions' part of the permittivity. The shifts are means along axis 3, for a field or a strain along it, and linearity is tested only there. Coordinations are Hoppe's effective ones.", "known_errors": ["Mean errors of r²SCAN+rVV10 against measurements at room temperature, with marks that were set beforehand: undoped wurtzites' stiffness, 5% on 15 values (mark 10%); undoped wurtzites' piezoelectric constants, 17% on 6 values (mark 20%); undoped wurtzites' static permittivity, 8% on 5 values (mark 15%); AlScN's stiffness, 5% on 14 values (mark 10%) and 8% on 6 changes with doping (mark 50%); AlScN's piezoelectric constants e, 10% on 11 values (mark 20%) and 22% on 2 changes with doping (mark 50%); AlScN's piezoelectric constants d, 13% on 7 values (mark 30%); d33 in wurtzite alloys other than AlScN, 57% on 4 values (mark 30%), which misses; their gain in d33, 37% on 6 changes with doping (mark 50%); AlN alloys' coupling, 36% on 7 values (mark 30%) and 65% on 2 changes with doping (mark 50%), which misses; AlN alloys' sound speed, 6% on 5 values (mark 7%) and 20% on 3 changes with doping (mark 50%); AlN alloys' static permittivity, 19% on 8 values (mark 20%); wurtzites' optical permittivity, 12% on 11 values (mark 10%) and 37% on 5 changes with doping (mark 50%), which misses.", "For AlN and its alloys alone, the sizes were off by these amounts: static permittivity −35 to +15% (9 values); constants e −13 to +24% (14 values); constants d −22 to +28% (9 values); coupling −4 to +94% (7 values); stiffness −16 to +14% (19 values); optical permittivity −6 to −3% (3 values).", "Most alloys' measured values are films' or resonators', and laboratories differ by up to about half, so that error may not all be the method's. Strained films, GaN's piezoelectric constants and hosts other than AlN, GaN and ZnO weren't checked against measurements.", "Against denser k-meshes, in three alloys, the semilocal permittivities, stiffnesses and e33 moved by 0.2% at most, and the shears' e by under 2%.", "In 8 polar cells VASP, along our DFT code's patterns of shifts, differed on average by 12.6% in the ions' part of ε33, 1.2% in e33 and 0.3% in C33.", "In 12 nitride alloys, the standard deviation between two or three quasi-random arrangements was 0 to 8% in e33, 1 to 12% in d33f and 0 to 5% in ε33."], "phases": {"wurtzite": {"static_permittivity_33": {"r²SCAN+rVV10": 12.7, "r²SCAN": 12.71, "PBEsol": 13.65, "LDA": 13.44, "HSE06": 12.58}, "static_permittivity_11": {"r²SCAN+rVV10": 9.42, "r²SCAN": 9.46, "PBEsol": 9.98, "LDA": 9.78, "HSE06": 9.25}, "optical_permittivity_33": {"r²SCAN+rVV10": 5.23, "r²SCAN": 5.21, "PBEsol": 5.74, "LDA": 5.68, "HSE06": 4.98}, "optical_permittivity_11": {"r²SCAN+rVV10": 4.99, "r²SCAN": 4.97, "PBEsol": 5.43, "LDA": 5.38, "HSE06": 4.76}, "e33_C_per_m2": {"r²SCAN+rVV10": 2.34, "r²SCAN": 2.25, "PBEsol": 2.49, "LDA": 2.63, "HSE06": 2.35}, "e31_C_per_m2": {"r²SCAN+rVV10": -0.71, "r²SCAN": -0.67, "PBEsol": -0.74, "LDA": -0.78, "HSE06": -0.69}, "e15_C_per_m2": {"r²SCAN+rVV10": -0.29, "r²SCAN": -0.27, "PBEsol": -0.29, "LDA": -0.3, "HSE06": -0.28}, "d33_pm_per_V": {"r²SCAN+rVV10": 17.5, "r²SCAN": 16.2, "PBEsol": 22.4, "LDA": 24.1, "HSE06": 17.7}, "d31_pm_per_V": {"r²SCAN+rVV10": -6.5, "r²SCAN": -6.0, "PBEsol": -8.2, "LDA": -8.9, "HSE06": -6.5}, "d15_pm_per_V": {"r²SCAN+rVV10": -2.9, "r²SCAN": -2.7, "PBEsol": -3.2, "LDA": -3.2, "HSE06": -2.7}, "d33f_pm_per_V": {"r²SCAN+rVV10": 10.1, "r²SCAN": 9.62, "PBEsol": 12.03, "LDA": 12.47, "HSE06": 10.27}, "e31f_C_per_m2": {"r²SCAN+rVV10": -2.04, "r²SCAN": -1.91, "PBEsol": -2.3, "LDA": -2.51, "HSE06": -2.04}, "thickness_coupling_kt2_percent": {"r²SCAN+rVV10": 17.4, "r²SCAN": 16.1, "PBEsol": 19.8, "LDA": 21.6, "HSE06": 17.8}, "C33_GPa": {"r²SCAN+rVV10": 232, "r²SCAN": 234, "PBEsol": 207, "LDA": 211, "HSE06": 229}, "C11_GPa": {"r²SCAN+rVV10": 315, "r²SCAN": 314, "PBEsol": 298, "LDA": 312, "HSE06": 317}, "C12_GPa": {"r²SCAN+rVV10": 148, "r²SCAN": 144, "PBEsol": 145, "LDA": 155, "HSE06": 146}, "C13_GPa": {"r²SCAN+rVV10": 132, "r²SCAN": 129, "PBEsol": 130, "LDA": 139, "HSE06": 131}, "C44_GPa": {"r²SCAN+rVV10": 99, "r²SCAN": 99, "PBEsol": 92, "LDA": 96, "HSE06": 101}, "sound_speed_along_c_km_per_s": {"r²SCAN+rVV10": 8.51, "r²SCAN": 8.51, "PBEsol": 8.17, "LDA": 8.24, "HSE06": 8.49}, "gap_eV": {"r²SCAN+rVV10": 3.25, "r²SCAN": 3.27, "PBEsol": 2.85, "LDA": 2.82, "HSE06": 4.15}, "lattice_constants_A": {"r²SCAN+rVV10": [3.248, 5.013], "r²SCAN": [3.251, 5.028], "PBEsol": [3.254, 5.0], "LDA": [3.23, 4.949], "HSE06": [3.251, 5.012]}, "what_explains_them_in_r²SCAN+rVV10": {"c_over_a": 1.543, "mean_u": 0.3924, "least_and_most_buckling_of_a_column_A": [0.33, 0.63], "volume_per_cation_site_A3": 22.9, "density_g_per_cm3": 3.871, "by_element": {"Al": {"coordination": 4.0, "bond_A": 1.903, "bader_charge_e": 2.49, "born_charge_11_33_e": [2.63, 2.76], "shift_against_N_pm_per_MV_per_cm": 0.26, "shift_against_N_pm_per_percent_of_strain": 1.02}, "Hf": {"coordination": 4.0, "bond_A": 2.037, "bader_charge_e": 2.32, "born_charge_11_33_e": [3.6, 4.09], "shift_against_N_pm_per_MV_per_cm": 0.33, "shift_against_N_pm_per_percent_of_strain": 1.58}, "Sc": {"coordination": 4.0, "bond_A": 2.078, "bader_charge_e": 1.89, "born_charge_11_33_e": [3.02, 3.28], "shift_against_N_pm_per_MV_per_cm": 0.46, "shift_against_N_pm_per_percent_of_strain": 2.32}, "Zn": {"coordination": 3.9, "bond_A": 2.044, "bader_charge_e": 1.08, "born_charge_11_33_e": [1.82, 1.87], "shift_against_N_pm_per_MV_per_cm": 0.28, "shift_against_N_pm_per_percent_of_strain": 1.22}, "N": {"coordination": 3.8, "bond_A": 1.942, "bader_charge_e": -2.28, "born_charge_11_33_e": [-2.73, -2.91]}}, "largest_shear_stress_that_the_held_shape_leaves_GPa": 0.4, "effective_polar_frequency_11_33_per_cm": [609, 499], "ions'_part_of_the_permittivity_33": {"linear": 7.47, "between fields of ±1 MV/cm": 7.46}, "with_the_ions_clamped": {"e33_C_per_m2": -0.53, "C33_GPa": 379}, "ions'_part_of_e33_C_per_m2": {"linear": 2.87, "between strains of ±0.5%": 2.87}}}}, "changes": {"from": "AlN with Sc on 25% of the cation sites, stress-free", "the wurtzite phase's static permittivity along c": {"r²SCAN+rVV10": 0.73, "r²SCAN": 0.73, "PBEsol": 0.85, "LDA": 0.86, "HSE06": 0.72, "methods_agree_on_the_sign": "yes"}, "the wurtzite phase's e33, in C/m²": {"r²SCAN+rVV10": 0.09, "r²SCAN": 0.08, "PBEsol": 0.13, "LDA": 0.14, "HSE06": 0.08, "methods_agree_on_the_sign": "yes"}, "the wurtzite phase's d33 with its plane clamped, in pm/V": {"r²SCAN+rVV10": 1.04, "r²SCAN": 0.96, "PBEsol": 1.48, "LDA": 1.63, "HSE06": 1.07, "methods_agree_on_the_sign": "yes"}, "the wurtzite phase's thickness coupling kt², in %": {"r²SCAN+rVV10": 1.3, "r²SCAN": 1.1, "PBEsol": 1.8, "LDA": 2.1, "HSE06": 1.2, "methods_agree_on_the_sign": "yes"}, "the wurtzite phase's C33, in GPa": {"r²SCAN+rVV10": -16, "r²SCAN": -17, "PBEsol": -17, "LDA": -19, "HSE06": -17, "methods_agree_on_the_sign": "yes"}}, "r²SCAN+rVV10_structure_of_the_wurtzite_phase": {"cell_A": [[9.745, 0.0, 0.0], [0.0, 11.252, 0.0], [0.0, 0.0, 10.026]], "fractional_positions": {"Al": "0.9997 0.0015 0.0018; 0.1626 0.2476 0.0085; 0.9987 0.1615 0.2517; 0.1611 0.4104 0.2515; 0.9934 0.9994 0.5016; 0.1547 0.2490 0.4966; 0.9952 0.1583 0.7542; 0.9984 0.5002 0.0080; 0.1565 0.9203 0.2575; 0.9951 0.5036 0.4955; 0.1555 0.7538 0.5060; 0.9897 0.6736 0.7478; 0.1596 0.9194 0.7480; 0.3321 0.1722 0.2633; 0.5037 0.4079 0.2590; 0.5102 0.2483 0.5005; 0.3351 0.4976 0.0163; 0.5024 0.7510 0.9986; 0.5082 0.9215 0.2572; 0.5111 0.7534 0.5032; 0.5042 0.9147 0.7462; 0.8392 0.2433 0.0041; 0.6688 0.1608 0.2573; 0.6744 0.9972 0.5032; 0.8345 0.2436 0.4999; 0.6742 0.1588 0.7481; 0.8359 0.7507 0.9989; 0.8369 0.9194 0.2526; 0.6716 0.5053 0.4982; 0.8343 0.7515 0.5018; 0.6730 0.6783 0.7552; 0.8388 0.9155 0.7487", "Hf": "0.1629 0.4158 0.7525; 0.8316 0.4143 0.7466", "Sc": "0.1545 0.7507 0.9922; 0.3292 0.9987 0.0085; 0.5037 0.2520 0.0014; 0.3328 0.9939 0.4813; 0.3323 0.1603 0.7357; 0.5035 0.4193 0.7438; 0.3310 0.6766 0.2430; 0.3308 0.5001 0.4765; 0.3364 0.6750 0.7424; 0.6734 0.9937 0.9934; 0.8340 0.4119 0.2472; 0.6710 0.6713 0.2391", "Zn": "0.0001 0.6718 0.2540; 0.6642 0.5049 0.0012", "N": "0.9998 0.0029 0.1927; 0.1640 0.2455 0.1994; 0.9966 0.1623 0.4414; 0.1461 0.4097 0.4431; 0.9977 0.0012 0.6909; 0.1461 0.2456 0.6867; 0.0016 0.1659 0.9448; 0.1672 0.4163 0.9578; 0.0114 0.4980 0.1919; 0.1639 0.7680 0.1926; 0.9972 0.6662 0.4581; 0.1454 0.9122 0.4450; 0.9984 0.5114 0.6886; 0.1497 0.7574 0.7007; 0.9813 0.6534 0.9347; 0.1552 0.9268 0.9350; 0.3323 0.0046 0.2284; 0.5016 0.2438 0.2125; 0.3313 0.1831 0.4565; 0.5172 0.4112 0.4518; 0.3329 0.9821 0.6927; 0.5181 0.2414 0.6908; 0.3213 0.1728 0.9442; 0.4878 0.4232 0.9458; 0.3333 0.4843 0.2135; 0.5004 0.7695 0.1855; 0.3328 0.6868 0.4598; 0.5206 0.9120 0.4444; 0.3270 0.4995 0.6836; 0.5175 0.7567 0.6907; 0.3408 0.6589 0.9593; 0.4960 0.9081 0.9335; 0.6692 0.0015 0.2020; 0.8331 0.2330 0.1931; 0.6713 0.1618 0.4475; 0.8331 0.4130 0.4639; 0.6715 0.9967 0.6972; 0.8359 0.2364 0.6894; 0.6826 0.1699 0.9348; 0.8469 0.4061 0.9504; 0.6547 0.4919 0.2018; 0.8397 0.7659 0.1844; 0.6707 0.6677 0.4489; 0.8346 0.9162 0.4447; 0.6728 0.5187 0.6902; 0.8327 0.7557 0.6919; 0.6686 0.6796 0.9447; 0.8518 0.9105 0.9361"}}, "run_times": ["one phase's search with PET-MAD, and its r²SCAN+rVV10 relaxations in our DFT code, 2 runs (96 atoms): 123 to 233 s each on 8 vCPUs (AMD EPYC).", "r²SCAN+rVV10 relaxations and responses to fields and strains, for 1 phase, in our DFT code (96 atoms): 786 s on 16 vCPUs (AMD EPYC).", "the phases relaxed again in r²SCAN, in our DFT code, with steps from PET-MAD (96 atoms): 54 s on 8 vCPUs (AMD EPYC).", "r²SCAN relaxations and responses to fields and strains, for 1 phase, in our DFT code (96 atoms): 476 s on 16 vCPUs (AMD EPYC).", "the phases relaxed again in PBEsol, in our DFT code, with steps from PET-MAD (96 atoms): 98 s on 8 vCPUs (Intel Xeon).", "PBEsol relaxations and responses to fields and strains, for 1 phase, in our DFT code (96 atoms): 454 s on 16 vCPUs (AMD EPYC).", "the phases relaxed again in LDA, in our DFT code, with steps from PET-MAD (96 atoms): 45 s on 8 vCPUs (AMD EPYC).", "LDA relaxations and responses to fields and strains, for 1 phase, in our DFT code (96 atoms): 285 s on 16 vCPUs (AMD EPYC).", "HSE06 relaxations and responses to fields and strains, for 1 phase, in our DFT code (96 atoms): 150 s on one H100."]}